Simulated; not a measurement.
{"formula": "BaAg2GeSeS3", "space_group": "P1", "property": "Raman spectrum", "method": {"name": "harmonic modes at Γ, from force constants by displacements in r²SCAN+rVV10, and Born charges and Raman tensors by perturbation theory in r²SCAN, with Placzek's formula for a powder's areas at 532 nm and 300 K, off resonance", "program": "The DFT code, with our own scripts for the modes, their symmetries and their areas", "known_error": "In our tests on 40 insulators, half of 110 measured Raman lines were met within 1.4%, and nine in ten within 7%; the line of largest area was the one that is measured strongest in 8 of 10 crystals (whose spectra we took from memory), and no efficiency was set against a measured one."}, "notes": ["Strongest means of largest area. Widths aren't calculated, and a narrow line may stand taller.", "Only a few kinds of bond are examined in naming a mode's motion, so it may also stretch others.", "Stability away from Γ wasn't calculated.", "The remaining notes are on the crystal's structure and ground state.", "r²SCAN+rVV10 puts Cu's and Ag's filled d levels too high, so such a compound's gap is typically 0.6 to 1.1 eV too narrow, and can close."], "caution": "Some of these results are doubtful; see the notes after them.", "values": {"lines_allowed_by_symmetry": 21, "strongest_line_cm-1": 364, "strongest_line_percent_of_area": 26, "strongest_line_efficiency_1e-9_per_cm_per_sr": 1500, "total_efficiency_1e-9_per_cm_per_sr": 5700, "lines": [{"frequency_cm-1": 43, "symmetry": "A", "area_percent_of_strongest": null, "kinetic_energy_and_motion": "Ag 48%, Ba 34%"}, {"frequency_cm-1": 46, "symmetry": "A", "area_percent_of_strongest": null, "kinetic_energy_and_motion": "Ag 95%"}, {"frequency_cm-1": 51, "symmetry": "A", "area_percent_of_strongest": 16, "kinetic_energy_and_motion": "Ag 45%, Ba 36%"}, {"frequency_cm-1": 53, "symmetry": "A", "area_percent_of_strongest": 16, "kinetic_energy_and_motion": "Ag 66%, Ba 17%"}, {"frequency_cm-1": 60, "symmetry": "A", "area_percent_of_strongest": 38, "kinetic_energy_and_motion": "Ag 62%, Ba 18%"}, {"frequency_cm-1": 78, "symmetry": "A", "area_percent_of_strongest": 10, "kinetic_energy_and_motion": "Ag 57%"}, {"frequency_cm-1": 97, "symmetry": "A", "area_percent_of_strongest": 1, "kinetic_energy_and_motion": "Ag 33%, Ge 23%, Ba 21%"}, {"frequency_cm-1": 111, "symmetry": "A", "area_percent_of_strongest": "<1", "kinetic_energy_and_motion": "Ba 40%, Ge 30%, S 22%"}, {"frequency_cm-1": 128, "symmetry": "A", "area_percent_of_strongest": "<1", "kinetic_energy_and_motion": "Se 45%, Ba 31%"}, {"frequency_cm-1": 143, "symmetry": "A", "area_percent_of_strongest": 9, "kinetic_energy_and_motion": "S 28%, Ge 27%, Se 22%"}, {"frequency_cm-1": 163, "symmetry": "A", "area_percent_of_strongest": 5, "kinetic_energy_and_motion": "S 51%, Se 37%"}, {"frequency_cm-1": 165, "symmetry": "A", "area_percent_of_strongest": 4, "kinetic_energy_and_motion": "S 72%"}, {"frequency_cm-1": 176, "symmetry": "A", "area_percent_of_strongest": 14, "kinetic_energy_and_motion": "S 48%, Se 36%"}, {"frequency_cm-1": 202, "symmetry": "A", "area_percent_of_strongest": 7, "kinetic_energy_and_motion": "S 77%"}, {"frequency_cm-1": 220, "symmetry": "A", "area_percent_of_strongest": 37, "kinetic_energy_and_motion": "S 95%"}, {"frequency_cm-1": 248, "symmetry": "A", "area_percent_of_strongest": 18, "kinetic_energy_and_motion": "S 75%, Ag 17%"}, {"frequency_cm-1": 262, "symmetry": "A", "area_percent_of_strongest": 38, "kinetic_energy_and_motion": "S 76%"}, {"frequency_cm-1": 264, "symmetry": "A", "area_percent_of_strongest": 59, "kinetic_energy_and_motion": "Se 46%, Ge 39%; stretches Ge–Se"}, {"frequency_cm-1": 364, "symmetry": "A", "area_percent_of_strongest": 100, "kinetic_energy_and_motion": "S 88%; stretches Ge–S"}, {"frequency_cm-1": 380, "symmetry": "A", "area_percent_of_strongest": 5, "kinetic_energy_and_motion": "S 70%, Ge 29%; stretches Ge–S"}, {"frequency_cm-1": 387, "symmetry": "A", "area_percent_of_strongest": 4, "kinetic_energy_and_motion": "S 70%, Ge 30%; stretches Ge–S"}], "optical_modes_by_where_symmetry_allows_them": {"Raman and infrared": "21A"}, "mean_electronic_permittivity": 6.29}, "structure": {"cell": {"a": 6.277, "b": 6.322, "c": 6.339, "alpha": 112.53, "beta": 114.52, "gamma": 100.87}, "sites": [["Ag", "1a", 0, 0, 0], ["Ag", "1a", 0.4023, 0.3737, 0.0019], ["Ba", "1a", 0.2057, 0.6828, 0.5144], ["Ge", "1a", 0.6871, 0.1674, 0.4903], ["Se", "1a", 0.0421, 0.5291, 0.8887], ["S", "1a", 0.3405, 0.1977, 0.4896], ["S", "1a", 0.669, 0.1493, 0.1257], ["S", "1a", 0.7282, 0.8301, 0.5014]], "relaxed_in": "r²SCAN+rVV10", "starting_structure": "a calculated one from the Open Quantum Materials Database"}, "ground_state": {"method": "r²SCAN+rVV10", "program": "dft", "energy_above_hull_meV_per_atom": 2, "magnetic_order": "none"}, "notes_on_the_results": {"notes": ["Its lines under 50 cm⁻¹ aren't counted among the strongest, in the shares or in the efficiencies. They lie close to the laser's own line, and their areas go nearly as the inverse square of an unsure frequency. As calculated, and in percent of the strongest line above 50 cm⁻¹, those areas are 19 at 43 and 58 at 46 cm⁻¹.", "In the vibration at 364 cm⁻¹, with the largest move of an atom taken as 0.1 Å, the first-order changes of length include +0.08 to +0.12 Å for Ge–S (2.22 Å long), −0.04 Å for Ge–Se (2.36 Å long), −0.04 to −0.02 Å for Ag–S (2.47 to 2.82 Å long, and changing most at 2.82) and −0.06 to +0.01 Å for Ba–S (3.28 to 3.35 Å long, and changing most at 3.28).", "For the three strongest lines above 50 cm⁻¹, the sites with at least 15% of the kinetic energy are: S3 (34%), S1 (34%) and S2 (21%) in the A line at 364 cm⁻¹; Se (46%) and Ge (39%) in the A line at 264 cm⁻¹; S2 (72%) in the A line at 262 cm⁻¹. An element's sites are numbered in the structure's order.", "With a least direct gap of only 0.91 eV in r²SCAN+rVV10, the Raman strengths are rough, and in our test a gap of 1.2 eV gave ZnO the wrong strongest line. They grow fast as a gap narrows, so any error in the gap shows in them, and a laser of 2.33 eV that is near the real gap, or above it, gives other strengths, by resonance.", "Polar modes are given at their transverse frequencies, with only the Raman area that is scattered within about 15 cm⁻¹ of those. Their longitudinal and oblique waves scatter at other frequencies, up to 407 cm⁻¹, and are left out of the lines, the total and the shares."]}, "run_times": {"this_property": ["r²SCAN+rVV10 finite-difference Γ-point phonons with their ground state (8 atoms, 5×5×5 k-mesh): 2.4 min on 16 vCPUs (AMD EPYC).", "r²SCAN DFPT permittivity and Born charges with their ground state (8 atoms, 5×5×5 k-mesh, further k-points of its own for the field's response): 56 s on 16 vCPUs (AMD EPYC).", "r²SCAN DFPT Raman tensors and χ⁽²⁾ with their ground state (8 atoms, 4×4×4 k-mesh, 8×8×8 k-mesh for the density and further k-points of its own for the field's response): 17 min on 16 vCPUs (Intel Xeon).", "Together these used 5.3 vCPU-hours."]}}